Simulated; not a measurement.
{"formula": "Ba2SrB2S6", "space_group": "C2/m", "property": "relaxed structure and formation energy", "method": {"name": "r²SCAN+rVV10", "program": "dft", "known_error": "On compounds with a large volume per atom in our tests, it missed measured formation enthalpies by 0.06 eV per atom and volumes by 1.7% on average. Its competing phases and elements may have used any of our builds. Put on one zero, their energies agreed within 0.13 meV per atom in nine of ten, but about one magnetic run in fifty ended in another state."}, "notes": ["A learned potential took the relaxation's first steps, and DFT finished it. No distortion of lower symmetry was looked for, except any that an order of spins or orbitals brings, so the crystal may be unstable against one.", "The hull is built from a list of measured and predicted phases of these elements, in the same method. Most of those were relaxed by a learned potential and then loosely by DFT, which in a few left the potential's cell as it was.", "A label such as S1 counts that element's sites, in the structure's order.", "Our list of phases has no other structure of this formula, so none was compared.", "The gap in r²SCAN+rVV10 is typically 20 to 30% too narrow, by our tests."], "structure": {"cell": {"a": 11.586, "b": 6.607, "c": 8.143, "beta": 118.77}, "sites": [["Ba", "4i", 0.2062, 0, 0.703], ["Sr", "2a", 0, 0, 0], ["B", "4i", 0.4599, 0, 0.2601], ["S", "4i", 0.2818, 0, 0.1521], ["S", "8j", 0.0513, 0.2636, 0.3135]], "relaxed_in": "r²SCAN+rVV10", "before_relaxation": {"source": "a calculated one from the Alexandria database", "space_group": "C2/m", "cell": {"a": 11.674, "b": 6.644, "c": 8.328, "beta": 118.34}, "sites": [["Ba", "4i", 0.2052, 0, 0.7017], ["Sr", "2a", 0, 0, 0], ["B", "4i", 0.4592, 0, 0.256], ["S", "4i", 0.2825, 0, 0.147], ["S", "8j", 0.05, 0.2639, 0.31]]}}, "values": {"formation_energy_eV_per_atom": -1.625, "energy_above_hull_meV_per_atom": 43, "cohesive_energy_eV_per_atom": 5.03, "band_gap_eV": 2.43, "gap_is_direct": false, "least_direct_gap_eV": 2.45, "density_g_per_cm3": 3.5, "volume_Å3_per_atom": 24.83, "magnetic_order": "none", "dimensions_of_bonding": 3, "is_polar": false, "nearest_neighbours_Å": {"B–S": 1.81, "Sr–S": 2.88, "Ba–S": 3.27}, "neighbours": {"Ba": "9 S at 3.27 to 3.49 Å", "Sr": "6 S (2 at 2.88 and 4 at 2.91 Å) [SrS₆ octahedron, angles 74 to 106°]", "B": "3 S (1 at 1.81 and 2 at 1.82 Å)", "S1": "1 B at 1.81 Å, 1 Sr at 2.88 Å and 3 Ba (1 at 3.33 and 2 at 3.49 Å)", "S2": "1 B at 1.82 Å, 1 Sr at 2.91 Å and 3 Ba (1 at 3.27, 1 at 3.29 and 1 at 3.40 Å)"}, "shortest_distances_of_other_pairs_Å": {"Ba–B": 3.73}, "lowest_mixture_of_other_formulas": [{"formula": "Ba7B4S13", "space_group": "C2/c", "share_of_atoms": 0.436, "formation_energy_eV_per_atom": -1.761, "structure_is_from": "the Materials Project"}, {"formula": "Ba2Sr5B4S13", "space_group": "C2/c", "share_of_atoms": 0.436, "formation_energy_eV_per_atom": -1.722, "structure_is_from": "the Materials Project"}, {"formula": "BaB2S4", "space_group": "Cc", "share_of_atoms": 0.127, "formation_energy_eV_per_atom": -1.165, "structure_is_from": "the Materials Project"}], "energy_above_that_mixture_meV_per_atom": 43}, "notes_on_the_results": {"notes": ["Through its 9 S, Ba shares faces with 1 Ba and 1 Sr, edges with 4 Ba, 3 Sr and 3 B, and corners with 6 Ba and 3 B. Through its 6 S, Sr shares faces with 2 Ba, edges with 6 Ba, and corners with 6 B. Through its 3 S, B shares edges with 3 Ba, and corners with 3 Ba and 3 Sr.", "The formation energy is relative to bcc Ba, fcc Sr (ferromagnetic in r²SCAN+rVV10, unlike the real metal; the moments lower that metal by about 8 meV per Sr atom), α-rhombohedral B and orthorhombic S₈.", "No moments survive from a start with parallel spins.", "The band gap is indirect, from a point near k = (0.13, 0, −0.22) to Γ. At their nearest, the two edges' k-points lie 0.17 Å⁻¹ apart. The least direct gap lies at Γ. Here k is in the reciprocal axes of the conventional cell."]}, "run_times": {"relaxation_and_ground_state": ["The learned potential PET-MAD, first guess at the structure, which DFT may not use (11 atoms): 11 s on 4 vCPUs (AMD EPYC).", "r²SCAN+rVV10 single point (11 atoms, 36 k-points, spin-polarised): 12 s on 4 vCPUs (AMD EPYC).", "r²SCAN+rVV10 single point (11 atoms, 144 k-points): 10 s on 16 vCPUs (AMD EPYC).", "r²SCAN+rVV10 relaxation (11 atoms, 36 k-points, 6 steps): 11 s on 16 vCPUs (AMD EPYC).", "r²SCAN+rVV10 single point with band energies (11 atoms, 36 k-points, bands at 86 k-points): 8 s on 16 vCPUs (AMD EPYC).", "r²SCAN+rVV10 single point with band energies, 2 runs (11 atoms, 36 k-points): 13 s (bands at 24 k-points) and 14 s (bands at 30 k-points) on 4 vCPUs (AMD EPYC).", "Together these used 11 vCPU-minutes."]}}